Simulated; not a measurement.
{"formula": "VRuRhPt", "space_group": "Pmmm", "property": "Mössbauer parameters", "of": {"nucleus": "99Ru"}, "method": {"name": "r²SCAN", "program": "dft", "known_error": "In our tests its isomer shifts missed 11 measured ones by 0.06 mm/s on average, of a range of 1.9."}, "notes": ["The parameters are for atoms at rest. Velocities are for the γ ray of 89.4 keV. The coupling is eQVzz, for the excited level's tabulated quadrupole moment Q of +231 mb (Stone, IAEA, INDC(NDS)-0833, 2021).", "The isomer shift is against Ru metal, from the density at the nucleus by a straight line that is fitted to the measured shifts of 11 sites. Four of those are complex ions, which we calculated in salts of our own choice. We haven't compared this nucleus's calculated couplings with measured ones.", "Spin–orbit coupling is left out, which can move the gradients at and beside Pt. In our tests it moved some heavy elements' by next to nothing, and Bi's in Bi₂Se₃ by over half."], "values": {"sites": {"Ru": {"isomer_shift_mm_per_s": -0.11, "quadrupole_coupling_mm_per_s": -0.26, "Vzz_1e21_V_per_m2": -3.37, "asymmetry": 0.13, "Vzz_axis": "along c"}}}, "structure": {"cell": {"a": 3.751, "b": 3.779, "c": 3.881}, "sites": [["V", "1a", 0, 0, 0], ["Ru", "1f", 0.5, 0.5, 0], ["Rh", "1d", 0.5, 0, 0.5], ["Pt", "1g", 0, 0.5, 0.5]], "relaxed_in": "r²SCAN", "starting_structure": "a calculated one from the Alexandria database"}, "ground_state": {"method": "r²SCAN", "program": "dft", "energy_above_hull_meV_per_atom": 4, "magnetic_order": "none"}, "notes_on_the_results": {"notes": ["By Löwdin's projections, Ru's d orbitals hold 7.32 electrons, and dxy + dx²−y² − (dxz + dyz)/2 − dz² is +0.03, with z along the axis of Vzz. These counts move charge from anions to cations, so they compare only between sites with like neighbours, and to about 0.03 electron. A positive imbalance makes Vzz more positive, but uneven p orbitals, which aren't counted, often outweigh it."]}, "run_times": {"this_property": ["r²SCAN single point with electric field gradients, 2 runs (4 atoms): 13 s (7,200 k-points) and 29 s (17,640 k-points) on 16 vCPUs (AMD EPYC).", "r²SCAN single point (4 atoms, 3,718 k-points): 44 s on 4 vCPUs (AMD EPYC).", "Together these used 14 vCPU-minutes."]}}